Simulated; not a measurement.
{"material": "amorphous Si₆₂Ge₂₉Ca₉ oxide", "family": "silicate glasses and oxynitrides", "design": {"base": "Si", "second": "Ca", "second_percent": 9, "third": "Ge", "third_percent": 29, "fourth": null, "fourth_percent": 0, "nitrogen": 0}, "nominal_atomic_percent": {"Ca": 3.09, "Ge": 9.97, "O": 65.64, "Si": 21.31}, "method": "One cell of this glass, which learned potentials quenched from the melt and DFT then relaxed. One cell's values scatter about the glass's. Springs kept the hot anions from pairing. So fast a quench leaves more disorder than a real glass has, and the composition may really crystallise or unmix. VASP then calculated the cells in r²SCAN+rVV10 at one k-point, without spin. A cell counts as relaxed if no force is over 0.15 eV/Å. A learned potential proposes how the ions follow a strain or a field, and directions in which it slides are pinned. That can leave one cell's modulus a fifth too high. The moduli are Voigt's averages, an upper bound. Neighbours are counted within 1.32 times the cation's usual distance to its three nearest anions, and their means are over the cations. The mean bond length averages each kind of bond's median. The formation energy is from the elements' crystals and molecules, whose runs had their own cutoff and k-meshes, with no correction. The electrons' responses are plain r²SCAN's. The spectrum is of independent electrons on a finer mesh, with the empty bands raised by HSE06's shift. Tauc's line is fitted where α is 30,000 to 200,000 per cm, and no gap is given where it ends well below the cells' lowest transitions. The index is at 633 nm, from ε∞ in a finite field, with that spectrum's dispersion.", "check_against_measurements": {"summary": "Against measurements on dense films and bulk glasses of oxides and oxynitrides, this method's mean error, and its root-mean-square error in a change, were: density 1% low and 5% (45 cases); Young's modulus 18% low and 21% (29 cases); index 1% high and 3% (34 cases); dielectric constant κ 3% low and 37% (76 cases); Tauc gap 13% low and 23% (31 cases, and 1 with no value). Over amorphous materials of all sorts, they were 1% high and 2% for 50 bond lengths, and 1% high and 13% for 53 coordination numbers. No formation energy or thermal conductivity was compared.", "properties": {"density": {"bar": "met", "least_change_taken_as_resolved": "12%"}, "Young's modulus": {"bar": "missed, with an error in a change of 21% (23% among films), against a bar of 11% and 64% for predicting no change", "least_change_taken_as_resolved": "26%"}, "refractive index": {"bar": "missed, with an error in a change of 4.1% among films, against a bar of 3.5% and 19% for predicting no change", "least_change_taken_as_resolved": "7%"}, "dielectric constant κ": {"bar": "missed, with an error in a change of 37% (45% among films), against a bar of 15% and 90% for predicting no change", "least_change_taken_as_resolved": "57%"}, "Tauc gap": {"bar": "missed, with an error in a change of 23%, against a bar of 9% and 39% for predicting no change", "least_change_taken_as_resolved": "26%"}, "mean bond length": {"bar": "missed, with an error in a change of 2.7% among films, against a bar of 2% and 22% for predicting no change", "least_change_taken_as_resolved": "4%"}, "mean coordination number": {"bar": "missed, with an error in a change of 13% (15% among films), against a bar of 10% and 69% for predicting no change", "least_change_taken_as_resolved": "17%"}}}, "atoms_in_the_cell": {"Ca": 3, "Ge": 10, "O": 65, "Si": 21}, "density_g_per_cm3": 2.712, "youngs_modulus_gpa": 59.499, "mean_coordination": 4.147, "mean_bond_length_angstrom": 1.743, "formation_energy_ev_per_atom": -2.636, "static_dielectric_constant": 5.034, "refractive_index": 1.523, "tauc_gap_ev": 5.551, "bulk_modulus_gpa": 29.627, "shear_modulus_gpa": 25.53, "electronic_dielectric_constant": 2.287, "hse06_gap_between_levels_at_gamma_ev": 4.83, "failures": [], "structure_from_the_learned_potential": {"cubic_cell_side_angstrom": 11.514, "positions_angstrom": {"Ca": [[0.518, 2.481, 11.459], [10.293, 5.172, 1.358], [8.831, 7.191, 3.687]], "Ge": [[1.78, 7.013, 3.797], [7.136, 4.214, 3.487], [8.873, 3.809, 10.441], [3.972, 8.607, 0.346], [2.356, 4.774, 1.494], [4.391, 2.461, 2.877], [4.398, 5.733, 10.914], [3.579, 9.333, 3.31], [11.054, 2.18, 5.283], [6.162, 1.7, 7.056]], "O": [[9.495, 7.267, 1.498], [8.728, 9.456, 0.245], [4.486, 10.586, 4.1], [2.815, 5.208, 11.357], [1.576, 11.214, 8.004], [4.785, 4.912, 9.459], [0.165, 7.253, 10.659], [7.614, 4.972, 4.978], [7.329, 3.836, 9.544], [0.88, 1.671, 6.311], [2.301, 8.158, 0.247], [10.271, 6.514, 5.715], [9.095, 7.321, 10.33], [4.808, 10.915, 8.833], [7.098, 7.334, 0.496], [9.667, 2.521, 9.406], [4.511, 8.597, 2.007], [9.36, 0.907, 2.099], [5.59, 3.463, 3.685], [0.102, 9.247, 0.972], [8.821, 10.178, 6.181], [7.361, 2.782, 6.348], [3.482, 1.618, 4.08], [8.499, 7.752, 7.234], [3.038, 8.067, 4.42], [5.296, 2.66, 8.239], [2.571, 11.268, 5.657], [5.097, 1.122, 10.87], [7.172, 5.694, 2.543], [6.502, 9.47, 7.226], [4.648, 7.451, 10.737], [8.393, 3.197, 2.841], [2.125, 10.015, 2.586], [9.884, 0.092, 8.11], [8.808, 5.04, 7.268], [6.257, 4.919, 7.357], [10.318, 5.401, 3.476], [0.399, 0.862, 1.257], [6.865, 11.149, 0.586], [7.448, 8.346, 4.886], [8.998, 0.27, 10.591], [0.453, 8.087, 3.313], [10.292, 4.968, 10.333], [0.97, 9.756, 10.073], [11.088, 10.65, 3.102], [8.136, 4.898, 0.26], [1.125, 5.791, 4.84], [10.932, 3.883, 5.591], [10.631, 6.628, 8.302], [7.031, 0.462, 7.9], [7.172, 10.086, 9.704], [7.235, 2.142, 0.737], [9.655, 2.951, 0.446], [11.409, 10.771, 6.1], [9.669, 1.203, 5.755], [5.082, 0.853, 5.984], [2.632, 0.403, 10.199], [3.36, 3.374, 1.852], [5.495, 5.176, 0.64], [0.764, 4.225, 1.296], [4.247, 10.208, 11.302], [0.048, 0.778, 9.899], [5.168, 1.171, 1.998], [11.341, 1.808, 3.617], [2.624, 6.158, 2.514]], "Si": [[11.058, 5.332, 4.862], [9.902, 11.288, 6.516], [0.569, 9.519, 2.503], [6.96, 5.779, 0.917], [7.527, 4.406, 6.5], [8.651, 2.237, 1.543], [9.51, 6.515, 7.144], [6.358, 10.567, 8.39], [10.435, 6.549, 9.89], [1.237, 0.092, 6.49], [0.864, 8.614, 11.221], [10.964, 0.665, 2.493], [5.943, 4.087, 8.726], [6.056, 1.02, 0.667], [7.764, 8.916, 6.308], [9.953, 0.933, 9.467], [3.924, 0.33, 4.977], [7.946, 10.624, 11.015], [4.191, 11.423, 10.253], [1.279, 11.254, 9.565], [8.649, 7.856, 0.295]]}}, "structure_relaxed_by_dft": {"cubic_cell_side_angstrom": 11.488, "positions_angstrom": {"Ca": [[0.582, 2.463, 11.424], [10.266, 5.149, 1.35], [8.82, 7.195, 3.67]], "Ge": [[1.78, 6.993, 3.815], [7.137, 4.21, 3.481], [8.852, 3.803, 10.406], [3.974, 8.594, 0.354], [2.342, 4.763, 1.501], [4.383, 2.457, 2.881], [4.38, 5.722, 10.886], [3.588, 9.298, 3.317], [11.018, 2.17, 5.254], [6.157, 1.692, 7.05]], "O": [[9.479, 7.246, 1.486], [8.727, 9.444, 0.239], [4.498, 10.557, 4.097], [2.794, 5.199, 11.334], [1.557, 11.187, 7.989], [4.755, 4.903, 9.427], [0.172, 7.238, 10.641], [7.631, 4.958, 4.973], [7.299, 3.832, 9.522], [0.86, 1.658, 6.293], [2.304, 8.136, 0.268], [10.236, 6.507, 5.697], [9.074, 7.312, 10.293], [4.786, 10.898, 8.817], [7.079, 7.33, 0.487], [9.622, 2.523, 9.351], [4.526, 8.567, 2.013], [9.345, 0.898, 2.082], [5.585, 3.464, 3.683], [0.096, 9.219, 0.988], [8.783, 10.136, 6.168], [7.365, 2.769, 6.345], [3.471, 1.612, 4.084], [8.454, 7.728, 7.225], [3.048, 8.04, 4.44], [5.274, 2.649, 8.22], [2.57, 11.229, 5.648], [5.082, 1.143, 10.844], [7.166, 5.694, 2.541], [6.458, 9.443, 7.204], [4.643, 7.443, 10.704], [8.397, 3.197, 2.829], [2.133, 9.985, 2.59], [9.864, 0.09, 8.072], [8.798, 5.029, 7.28], [6.241, 4.909, 7.328], [10.303, 5.402, 3.457], [0.412, 0.842, 1.236], [6.846, 11.126, 0.588], [7.404, 8.309, 4.868], [8.959, 0.282, 10.549], [0.451, 8.071, 3.336], [10.271, 4.961, 10.293], [0.97, 9.74, 10.066], [11.07, 10.633, 3.112], [8.121, 4.891, 0.255], [1.122, 5.764, 4.855], [10.875, 3.87, 5.58], [10.621, 6.64, 8.274], [7.024, 0.453, 7.901], [7.144, 10.044, 9.689], [7.221, 2.151, 0.734], [9.648, 2.939, 0.424], [11.378, 10.726, 6.07], [9.632, 1.179, 5.701], [5.087, 0.839, 5.973], [2.613, 0.429, 10.181], [3.347, 3.354, 1.839], [5.479, 5.165, 0.644], [0.751, 4.199, 1.301], [4.228, 10.206, 11.294], [0.031, 0.783, 9.876], [5.155, 1.166, 1.999], [11.328, 1.816, 3.589], [2.619, 6.148, 2.519]], "Si": [[11.026, 5.317, 4.853], [9.868, 11.248, 6.479], [0.573, 9.497, 2.515], [6.946, 5.775, 0.915], [7.526, 4.394, 6.494], [8.645, 2.234, 1.529], [9.485, 6.507, 7.132], [6.333, 10.534, 8.375], [10.42, 6.541, 9.862], [1.228, 0.078, 6.469], [0.868, 8.594, 11.212], [10.947, 0.662, 2.475], [5.918, 4.081, 8.699], [6.043, 1.029, 0.667], [7.718, 8.883, 6.29], [9.916, 0.939, 9.424], [3.922, 0.321, 4.971], [7.926, 10.603, 10.989], [4.172, 11.416, 10.237], [1.264, 11.235, 9.55], [8.632, 7.846, 0.287]]}}, "run_times": ["melt and quench on the learned potential PET-MAD-S 1.6 (with VASP's single points, to correct its pressure), 6 runs (99 to 102 atoms): 7,404 to 17,343 s each on 4 vCPUs (AMD EPYC).", "r²SCAN+rVV10 relaxation in VASP, 6 runs (99 to 102 atoms): 667 to 1,685 s each on 16 vCPUs (AMD EPYC, Intel Xeon).", "r²SCAN response to a field in VASP, 4 runs (99 to 102 atoms): 1,419 to 3,426 s each on 16 vCPUs (AMD EPYC, Intel Xeon).", "r²SCAN+rVV10 force constants in VASP, 4 runs (99 to 102 atoms): 1,470 to 1,972 s each on 16 vCPUs (AMD EPYC).", "r²SCAN+rVV10 elastic constants in VASP, 6 runs (99 to 102 atoms): 1,557 to 3,550 s each on 16 vCPUs (AMD EPYC, Intel Xeon).", "HSE06 levels in VASP, 4 runs (99 to 102 atoms): 158 to 360 s each on 16 vCPUs (AMD EPYC).", "r²SCAN optical spectrum in VASP, 4 runs (99 to 102 atoms): 928 to 1,260 s each on 16 vCPUs (AMD EPYC).", "r²SCAN response to a field in VASP (again, by damped steps, as the Born charges had missed their sum rule) (99 atoms): 3,709 s on 16 vCPUs (AMD EPYC)."]}